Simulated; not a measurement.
{"conductor": "RhAl (CsCl type)", "boundary": "Σ37 (610)[001] symmetric tilt boundary", "disorientation_deg": 18.9, "series": ["The resistance of grain boundaries in RhAl (CsCl type): symmetric tilt about [001]", "The resistance of the Σ37 (610)[001] symmetric tilt boundary in cubic conductors"], "method": "Landauer transmission at zero bias between two semi-infinite perfect crystals, from plane-wave PAW DFT in our DFT code, in r²SCAN, PBEsol and LAK (the meta-GGA of Lebeda, Aschebrock and Kümmel), all on one structure. The junction's potential comes from a slab of 233 atoms, with about 15 Å or more of each crystal, k-points that span 57 Å or more, Fermi–Dirac occupations at 300 K and no search for lower electronic states. Each crystal's potential comes from a bulk run of its own. The plane waves fade out smoothly around 450 eV in r²SCAN, 360 eV in PBEsol and 570 eV in LAK. The conductance per area, G, is averaged over the electrons' energies at 300 K, with the atoms at rest, and is summed over 427 inequivalent k-points in r²SCAN, which the program refined. With G₁ and G₂ the perfect crystals' ballistic conductances, the specific resistance is 1/G − (1/G₁ + 1/G₂)/2, a formula that takes the arriving electrons' directions to be randomised. 1 fΩ m² is 10⁻¹⁵ Ω m². In r²SCAN, PBEsol and LAK we left out the program's second self-consistent run, at 300 K and on refined k-points.", "structure_found_by": "The clean boundary is flat, ordered and at 0 K. 392 trials on interatomic potentials, ranked by the learned potential PET-MAD, proposed its forms, at the crystal's own composition. r²SCAN relaxed the best in a periodic bicrystal, whose boundaries are about 15 Å apart, and this is the lowest that ended soundly, or the simplest that ties with it. It was then set between two perfect crystals at r²SCAN's lattice, which were held at the offset of that bicrystal's grains, and r²SCAN relaxed the 28 Å between them again, in a slab with about 7 Å or more of each.", "tests": "On 15 ordered grain boundaries in 11 conductors, 25 Å of each crystal in the slab changed the resistance by at most 0.5%. Relaxing a region about 10 Å thicker around each of those boundaries changed its resistance by at most 2%. As a second code, SIESTA with TBtrans repeated 200 of our smaller ordered boundaries in PBEsol, on the same structures and by the same formula. Of those, 95 had a guest, and 183 were drawn at random. It gave no result on 2 more. Our DFT code's whole resistance differed from SIESTA's by a median 1.3%, and by at most 20%.", "lab_check": "We found no usable measurement of the resistance of a boundary or fault in such a compound. On elemental metals' clean boundaries this method missed its lab check, as in earlier studies, since real polycrystals resisted up to several times as much.", "results": {"r²SCAN": {"specific_resistance_fOhm_m2": 2.01, "conductance_per_fOhm_m2": 0.2402, "perfect_crystal's_ballistic_conductance_per_fOhm_m2": 0.465, "percent_of_channels_reflected": 48.3, "program's_estimate_of_the_k_sum's_error_in_the_conductance_percent": 0.7}, "PBEsol": {"specific_resistance_fOhm_m2": 1.94, "conductance_per_fOhm_m2": 0.2476, "perfect_crystal's_ballistic_conductance_per_fOhm_m2": 0.475, "percent_of_channels_reflected": 47.9, "program's_estimate_of_the_k_sum's_error_in_the_conductance_percent": 0.7}, "LAK": {"specific_resistance_fOhm_m2": 2.13, "conductance_per_fOhm_m2": 0.2295, "perfect_crystal's_ballistic_conductance_per_fOhm_m2": 0.448, "percent_of_channels_reflected": 48.8, "program's_estimate_of_the_k_sum's_error_in_the_conductance_percent": 0.6}}, "range_across_methods_as_percent_of_their_mean": 9.5, "resistivity_that_one_such_boundary_across_a_line_every_10_nm_would_add_uOhm_cm": {"r²SCAN": 20.1, "PBEsol": 19.4, "LAK": 21.3}, "copper_calculated_likewise": {"boundary": "Σ5 (210)[001] symmetric tilt boundary", "specific_resistance_fOhm_m2": {"r²SCAN": 0.142, "PBEsol": 0.14, "LAK": 0.146}, "this_boundary's_over_that": {"r²SCAN": 14, "PBEsol": 14, "LAK": 15}}, "the_boundary": {"about": "In r²SCAN, for the clean boundary in the periodic bicrystal. A bond joins unlike atoms within 3.22 Å. An atom is disturbed if its neighbours lie, as a root mean square, over a tenth of the shortest bond from their places in either grain.", "lattice_constants_A": [2.979, 2.979, 2.979], "energy_J_m2": 1.326, "excess_volume_A3_per_A2": 0.38, "repeat's_area_A2": 54.0, "the_boundary's_plane_is": "a mirror", "disturbed_atoms_per_nm2": 31.5, "net_bonds_missing_per_nm2": 7.4, "shortest_distances_A": {"bicrystal": {"Al–Al": 2.62, "Al–Rh": 2.45, "Rh–Rh": 2.59}, "bulk": {"Al–Al": 2.98, "Al–Rh": 2.58, "Rh–Rh": 2.98}}}, "its_electrons": {"method": "r²SCAN", "percent_reflected_at_0.15_eV_below_the_Fermi_level_at_it_and_0.15_eV_above": [47, 48, 51]}, "structure": {"repeat_in_the_plane_A": [[2.9785, 0.0, 0.0], [0.0, 18.1178, 0.0]], "lower_crystal": {"fills_the_heights_below_A": 1.294, "vectors_A": [[2.9785, 0.0, 0.0], [0.0, 18.1178, 0.0], [0.0, -2.938, 0.4897]], "atoms_A": [["Rh", -1.489, 1.224, 5.823], ["Al", 0.0, 0.0, 7.537]]}, "atoms_between_A": [["Rh", 1.489, 9.553, 1.422], ["Al", 0.0, 17.138, 1.662], ["Rh", 1.489, 6.617, 1.911], ["Al", 0.0, 14.202, 2.153], ["Rh", 1.489, 3.674, 2.395], ["Al", 0.0, 11.271, 2.643], ["Rh", 1.489, 0.732, 2.886], ["Al", 0.0, 8.337, 3.132], ["Rh", 1.489, 15.914, 3.384], ["Al", 0.0, 5.395, 3.614], ["Rh", 1.489, 12.984, 3.873], ["Al", 0.0, 2.447, 4.103], ["Rh", 1.489, 10.054, 4.358], ["Al", 0.0, 17.623, 4.608], ["Rh", 1.489, 7.117, 4.841], ["Al", 0.0, 14.693, 5.108], ["Rh", 1.489, 4.168, 5.309], ["Al", 0.0, 11.771, 5.594], ["Rh", 1.489, 1.218, 5.81], ["Al", 0.0, 8.839, 6.074], ["Rh", 1.489, 16.401, 6.334], ["Al", 0.0, 5.892, 6.545], ["Rh", 1.489, 13.479, 6.827], ["Al", 0.0, 2.941, 7.025], ["Rh", 1.489, 10.559, 7.304], ["Al", 0.0, -0.008, 7.551], ["Rh", 1.489, 7.621, 7.77], ["Al", 0.0, 15.18, 8.08], ["Rh", 1.489, 4.655, 8.207], ["Al", 0.0, 12.27, 8.569], ["Rh", 1.489, 1.713, 8.725], ["Al", 0.0, 9.362, 9.022], ["Rh", 1.489, 16.895, 9.285], ["Al", 0.0, 6.384, 9.468], ["Rh", 1.489, 13.965, 9.801], ["Al", 0.0, 3.426, 9.966], ["Rh", 1.489, 11.076, 10.297], ["Al", 0.0, 0.522, 10.479], ["Rh", 1.489, 8.156, 10.685], ["Rh", 1.489, 5.124, 11.071], ["Al", 0.0, 15.648, 11.052], ["Al", 0.0, 12.752, 11.622], ["Rh", 1.489, 2.214, 11.701], ["Al", 0.0, 9.939, 12.045], ["Rh", 1.489, 17.449, 12.183], ["Al", 0.0, 6.895, 12.287], ["Rh", 1.489, 14.431, 12.845], ["Al", 0.0, 3.83, 13.05], ["Rh", 1.489, 11.633, 13.462], ["Al", 0.0, 1.145, 13.571], ["Rh", 1.489, 8.649, 13.602], ["Al", 0.0, 16.197, 13.763], ["Rh", 1.489, 5.652, 13.783], ["Al", 0.0, 7.213, 15.074], ["Al", 0.0, 10.236, 15.074], ["Al", 0.0, 13.304, 15.074], ["Rh", 1.489, 17.812, 15.074], ["Rh", 1.489, 2.787, 15.074], ["Rh", 1.489, 5.652, 16.365], ["Al", 0.0, 16.197, 16.385], ["Rh", 1.489, 8.649, 16.546], ["Al", 0.0, 1.145, 16.577], ["Rh", 1.489, 11.633, 16.686], ["Al", 0.0, 3.83, 17.098], ["Rh", 1.489, 14.431, 17.303], ["Al", 0.0, 6.895, 17.861], ["Rh", 1.489, 17.449, 17.965], ["Al", 0.0, 9.939, 18.103], ["Rh", 1.489, 2.214, 18.447], ["Al", 0.0, 12.752, 18.526], ["Al", 0.0, 15.648, 19.096], ["Rh", 1.489, 5.124, 19.077], ["Rh", 1.489, 8.156, 19.463], ["Al", 0.0, 0.522, 19.669], ["Rh", 1.489, 11.076, 19.851], ["Al", 0.0, 3.426, 20.182], ["Rh", 1.489, 13.965, 20.347], ["Al", 0.0, 6.384, 20.68], ["Rh", 1.489, 16.895, 20.863], ["Al", 0.0, 9.362, 21.126], ["Rh", 1.489, 1.713, 21.423], ["Al", 0.0, 12.27, 21.578], ["Rh", 1.489, 4.655, 21.941], ["Al", 0.0, 15.18, 22.068], ["Rh", 1.489, 7.621, 22.378], ["Al", 0.0, -0.008, 22.597], ["Rh", 1.489, 10.559, 22.844], ["Al", 0.0, 2.941, 23.123], ["Rh", 1.489, 13.479, 23.321], ["Al", 0.0, 5.892, 23.603], ["Rh", 1.489, 16.401, 23.814], ["Al", 0.0, 8.839, 24.074], ["Rh", 1.489, 1.218, 24.338], ["Al", 0.0, 11.771, 24.554], ["Rh", 1.489, 4.168, 24.839], ["Al", 0.0, 14.693, 25.04], ["Rh", 1.489, 7.117, 25.307], ["Al", 0.0, 17.623, 25.54], ["Rh", 1.489, 10.054, 25.79], ["Al", 0.0, 2.447, 26.045], ["Rh", 1.489, 12.984, 26.275], ["Al", 0.0, 5.395, 26.534], ["Rh", 1.489, 15.914, 26.764], ["Al", 0.0, 8.337, 27.016], ["Rh", 1.489, 0.732, 27.262], ["Al", 0.0, 11.271, 27.504], ["Rh", 1.489, 3.674, 27.753], ["Al", 0.0, 14.202, 27.995], ["Rh", 1.489, 6.617, 28.237], ["Al", 0.0, 17.138, 28.486], ["Rh", 1.489, 9.553, 28.726]], "upper_crystal": {"fills_the_heights_above_A": 28.854, "vectors_A": [[-2.9785, 0.0, 0.0], [0.0, -18.1178, 0.0], [0.0, 2.938, 0.4897]], "atoms_A": [["Rh", 1.489, -1.224, 20.897], ["Al", 0.0, 0.0, 22.611]]}}, "run_times": ["r²SCAN relaxation between two leads, in our DFT code (169 atoms): 198 s on 32 vCPUs (AMD EPYC).", "r²SCAN transmission in our DFT code (233 atoms): 197 s on one H100.", "PBEsol transmission in our DFT code (233 atoms): 138 s on one H100.", "LAK transmission in our DFT code (233 atoms): 232 s on one H100."]}